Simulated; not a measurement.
{"formula": "SrRuO3", "space_group": "C222_1", "property": "lattice thermal conductivity", "of": {"temperature_K": 600}, "method": {"name": "the phonons' Boltzmann equation by relaxation times, with three-phonon and isotope scattering but none by electrons or spins, and wave-like tunnelling between branches, on forces from r²SCAN", "program": "The DFT code and phono3py 4.13, with our own scripts for the force constants", "known_error": "In our tests near 300 K, some in PBEsol, crystals that were too anharmonic for this method or had imaginary modes came out at 0.3 to 4 times the measured value."}, "notes": ["The crystal is taken as perfectly ordered, and any mixing of its elements on one kind of site, as in a solid solution, would usually lower the conductivity, and greatly if their masses differ widely.", "The forces are those of the antiferromagnetic state that was calculated, at 0 K. Heat that the spins carry is left out, and so is their scattering of phonons. That scattering would lower the lattice's part, above all where the spins are disordered. In r²SCAN the crystal has no gap, or one of under 0.1 eV. Heat that electrons carry, which is most of a good metal's, is left out, and so is their scattering of phonons. In our test, InAs, InSb and black phosphorus, whose calculated gaps are under 0.1 eV, came within 13% of their measured conductivities. Cu, TiC and θ-TaN came within 15% of the lattice's part in published calculations that have that scattering, but W was 4 times as high. Al was about 2 to 3.5 times as high as published even without it. TiN, HfN, TaC and NbC, which were checked for their high values, were 4 to 9 times as high as published lattice parts.", "An element's sites are numbered in the order in which the structure lists them.", "The supercells' electrons are smeared by 0.2 eV, which weakens any anomaly that comes from the Fermi surface.", "The remaining notes are on the crystal's structure and ground state.", "Without a U, r²SCAN can turn an insulating oxide or halide with moments into a metal.", "r²SCAN can give a metal moments that are too large, or that the real one lacks, and can choose the wrong order."], "caution": "Some of these results are doubtful; see the notes after them.", "values": {"conductivity_W_per_m_K": null}, "structure": {"cell": {"a": 5.597, "b": 9.635, "c": 9.388}, "sites": [["Sr", "4a", 0.0328, 0, 0], ["Sr", "4b", 0, 0.3454, 0.25], ["Ru", "8c", 0.0365, 0.3309, 0.8828], ["O", "4a", 0.5765, 0, 0], ["O", "4b", 0, 0.8308, 0.25], ["O", "8c", 0.1731, 0.2492, 0.4723], ["O", "8c", 0.2368, 0.4104, 0.7231]], "relaxed_in": "r²SCAN", "starting_structure": "a calculated one from the Open Quantum Materials Database"}, "ground_state": {"method": "r²SCAN", "program": "dft", "energy_above_hull_meV_per_atom": 27, "magnetic_order": "antiferromagnetic"}, "notes_on_the_results": {"notes": ["The conductivity isn't settled, since the fitted force constants give imaginary phonons, among them one of 21i cm⁻¹ at Γ, with 49% of its kinetic energy on O (22% on O3 and 19% on O1), 29% on Ru and 22% on Sr (14% on Sr1), so the crystal may be unstable at 0 K in this method, though the error from the fit or the k-points can be as large in a soft mode.", "With the imaginary modes simply left out, phono3py gives 1.2 W/(m K) at 600 K, as a mean over directions, with principal values from 1.1 to 1.3. That is by relaxation times and tunnelling, and without four-phonon scattering. It may be far off, and counts as no value. In our test in DFT, five real crystals with modes of up to 110i cm⁻¹ came out at 0.3 to 1.9 times their measured conductivities.", "Its harmonic spectrum, by frozen waves, has a mode of 22i cm⁻¹ at Γ, so the crystal may distort at 0 K, and all of this is for the undistorted structure. r²SCAN can invent an imaginary mode in a magnetic metal: in our test it gave a stable ferromagnet (hcp Co) a large one, in two programs. In those waves only one wavevector has an imaginary mode, as in that test, so it may well be invented, and the same error may be in the other modes.", "The remaining notes are on the crystal's structure and ground state.", "The crystal lies 27 meV per atom above another structure of this formula, one from the Materials Project in space group Pnma.", "The ground state leaves out spin–orbit coupling, which is strong on Ru, and can change or remove the moments, and with them the order and any gap."]}, "run_times": {"this_property": ["Drawing of randomly displaced supercells: 2 s on 4 vCPUs (Intel Xeon).", "r²SCAN single point, 74 runs (spin-polarised): from 60 s (60 atoms, 3×3×3 k-mesh) to 6.5 min (100 atoms, 48 k-points) on 16 vCPUs (AMD EPYC), summing to 3.2 h.", "phono3py, harmonic phonons, after a fit of force constants to given forces (20 atoms, 350 q-points): 1.7 min on 16 vCPUs (AMD EPYC).", "phono3py, phonon Boltzmann transport by relaxation times with three-phonon scattering, after a fit of force constants to given forces (20 atoms, 350 q-points): 2.9 min on 16 vCPUs (AMD EPYC).", "Together these used 52 vCPU-hours."]}}